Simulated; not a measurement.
{"formula": "MoNi5Pt6", "space_group": "Immm", "property": "plasma frequency and Fermi velocity", "method": {"name": "r²SCAN", "program": "The DFT code and BoltzTraP2 26.3.1", "known_error": "In our tests on 28 metals, its plasma frequencies missed the measured ones by 13% in the median and were mostly too high, most of all in the magnets Fe and FeSn, at 1.7 and 2.6 times the measured."}, "notes": ["BoltzTraP2 interpolated the bands from 4246 irreducible k-points. The sums over the Fermi surface are at 300 K, without spin–orbit coupling. The plasma frequency is Drude's, unscreened. All electrons are taken to have one mean free path λ, which isn't calculated. Correlations that make electrons heavier are left out.", "These are the figures of the magnetic order that is given, and can change much with that order.", "The remaining notes are on the crystal's structure and ground state.", "r²SCAN can give a metal moments that are too large, or that the real one lacks, and can choose the wrong order."], "values": {"plasma_frequency_eV": 3.38, "rms_fermi_velocity_1e5_m_per_s": 2.86, "resistivity_times_mean_free_path_1e-16_ohm_m2": 14.2, "lowest_plasma_frequency_eV": 2.79, "highest_plasma_frequency_eV": 3.73, "resistivity_times_mean_free_path_along_best_axis_1e-16_ohm_m2": 11.8, "resistivity_times_mean_free_path_along_worst_axis_1e-16_ohm_m2": 21.0, "spin_polarisation_of_current_percent": 11}, "structure": {"cell": {"a": 3.824, "b": 7.294, "c": 11.552}, "sites": [["Mo", "2a", 0, 0, 0], ["Ni", "2d", 0.5, 0, 0.5], ["Ni", "4i", 0, 0, 0.3314], ["Ni", "4j", 0.5, 0, 0.1587], ["Pt", "4h", 0, 0.2436, 0.5], ["Pt", "8l", 0, 0.2531, 0.1681]], "relaxed_in": "r²SCAN", "starting_structure": "a calculated one from the Alexandria database"}, "ground_state": {"method": "r²SCAN", "program": "dft", "energy_above_hull_meV_per_atom": 6, "magnetic_order": "ferrimagnetic"}, "notes_on_the_results": {"notes": ["The plasma frequency is 3.73 eV along a, 3.55 along b and 2.79 along c, with a root mean square of 3.38.", "The resistivity times λ is 11.8 × 10⁻¹⁶ Ω m² along a, 12.8 along b and 21.0 along c, with a harmonic mean of 14.2.", "The mean plasma frequency is 2.52 eV for the majority spin and 2.25 eV for the minority spin, which add in squares. In these sums the two spins have 0.26 and 0.46 states per eV and atom, with root-mean-square velocities of 3.53 and 2.39 × 10⁵ m/s. With one relaxation time, the current's spin polarisation is 11%, in favour of the majority spin."]}, "run_times": {"this_property": ["r²SCAN single point with band energies, 23 runs (12 atoms, 540 k-points, spin-polarised): from 30 s (bands at 378 k-points) to 1.8 min (bands at 386 k-points) on 16 vCPUs, summing to 24 min.", "BoltzTraP2, band interpolation and Boltzmann transport, 4 runs (12 atoms): from 7 s (18 bands, 78 irreducible k-points) to 16 s (19 bands, 1,513 irreducible k-points) on 4 vCPUs (Intel Xeon), summing to 38 s.", "BoltzTraP2, band interpolation and Boltzmann transport (12 atoms, 19 bands, 4,246 irreducible k-points): 79 s on 32 vCPUs (Intel Xeon).", "Together these used 7.3 vCPU-hours."]}}